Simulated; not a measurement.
{"formula": "La5SbS4", "space_group": "I4/mmm", "property": "band gap", "method": {"name": "HSE06, without phonons or spin–orbit coupling, but for the values that name the coupling", "program": "dft", "known_error": "In our tests HSE06 closed several narrow gaps, of up to 0.3 eV, and an optical one of 0.75 eV. A zero can also be false where the real crystal has a lower symmetry."}, "notes": ["The calculation keeps the crystal's symmetry, so it could miss a gap that needs orbitals or charges to order, or atoms to pair."], "structure": {"cell": {"a": 4.265, "c": 30.014}, "sites": [["La", "2a", 0, 0, 0], ["La", "4e", 0, 0, 0.2012], ["La", "4e", 0, 0, 0.3946], ["Sb", "2b", 0, 0, 0.5], ["S", "4e", 0, 0, 0.1024], ["S", "4e", 0, 0, 0.2981]], "relaxed_in": "r²SCAN+rVV10", "starting_structure": "a guess, made by putting other elements into a known structure and scaling its cell"}, "values": {"band_gap_eV": 0.0, "band_gap_with_spin_orbit_eV": 0.0}, "ground_state": {"method": "r²SCAN+rVV10", "program": "dft", "energy_above_hull_meV_per_atom": 68, "band_gap_eV": 0.0, "band_gap_with_spin_orbit_eV": 0.0, "magnetic_order": "none"}, "notes_on_the_results": {"notes": ["When HSE06 is made self-consistent with spin–orbit coupling, there is still no gap."]}, "run_times": {"this_property": ["HSE06 single point with band energies (10 atoms, 81 k-points, bands at 7 k-points): 31 s on 16 vCPUs (AMD EPYC).", "r²SCAN+SOC single point with band energies (10 atoms, 128 k-points, with a search for the band edges over many further k-points): 30 s on 16 vCPUs (AMD EPYC).", "HSE06+SOC single point with band energies (10 atoms, 81 k-points, bands at 4 k-points): 2.8 min on 32 vCPUs (AMD EPYC).", "r²SCAN single point, 2 runs (10 atoms): 9 s (49 k-points) and 19 s (324 k-points) on 4 vCPUs (AMD EPYC).", "r²SCAN single point with band energies (10 atoms, 243 k-points, bands at 106 k-points): 12 s on 16 vCPUs (AMD EPYC).", "Together these used 1.9 vCPU-hours."]}}